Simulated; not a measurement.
{"formula": "C22H24N2O8", "space_group": "P-1", "property": "band gap", "method": {"name": "HSE06, without phonons or spin–orbit coupling, but for the values that name the coupling", "program": "dft", "known_error": ""}, "notes": ["Coordinates of k are in the reciprocal axes of the conventional cell."], "structure": {"cell": {"a": 5.563, "b": 9.214, "c": 10.993, "alpha": 117.03, "beta": 95.55, "gamma": 86.04}, "sites": [["C", "2i", 0.0051, 0.1456, 0.3899], ["C", "2i", 0.1336, 0.6402, 0.8349], ["C", "2i", 0.1485, 0.7786, 0.9568], ["C", "2i", 0.2013, 0.8695, 0.5383], ["C", "2i", 0.2015, 0.7472, 0.388], ["C", "2i", 0.296, 0.6086, 0.7332], ["C", "2i", 0.3267, 0.894, 0.9824], ["C", "2i", 0.4098, 0.7788, 0.3244], ["C", "2i", 0.4414, 0.6572, 0.1794], ["C", "2i", 0.4732, 0.7153, 0.755], ["C", "2i", 0.4916, 0.8617, 0.8791], ["H", "2i", -0.0027, 0.5529, 0.817], ["H", "2i", 0.0259, 0.8023, 0.0351], ["H", "2i", 0.0301, 0.7532, 0.3324], ["H", "2i", 0.1316, 0.0547, 0.2103], ["H", "2i", 0.1948, 0.995, 0.5518], ["H", "2i", 0.2196, 0.6238, 0.3789], ["H", "2i", 0.2775, 0.4975, 0.6376], ["H", "2i", 0.3456, 0.4099, 0.9649], ["H", "2i", 0.3697, 0.8591, 0.5944], ["H", "2i", 0.3904, 0.8992, 0.3268], ["H", "2i", 0.3996, 0.3063, 0.3207], ["H", "2i", 0.4191, 0.2203, 0.6169], ["O", "2i", 0.0094, 0.9565, 0.7422], ["O", "2i", 0.1707, 0.2392, 0.4472], ["O", "2i", 0.3007, 0.5462, 0.1128], ["O", "2i", 0.3652, 0.32, 0.8688], ["N", "2i", 0.3397, 0.0312, 0.1008]], "relaxed_in": "r²SCAN+rVV10", "starting_structure": "a measured one from the Crystallography Open Database"}, "values": {"band_gap_eV": 2.68, "gap_type": "direct", "valence_top_at": "Γ", "conduction_bottom_at": "Γ", "least_direct_gap_eV": 2.68, "band_gap_with_spin_orbit_eV": 2.68}, "ground_state": {"method": "r²SCAN+rVV10", "program": "dft", "energy_above_hull_meV_per_atom": 156, "band_gap_eV": 2.05, "magnetic_order": "none"}, "notes_on_the_results": {"notes": ["The conduction bands are as low at the zone-boundary point k = (0, 0, 0.5), to within 0.01 eV.", "Spin–orbit coupling doesn't change the gap in r²SCAN on this structure, and so is taken not to change HSE06's.", "The remaining notes are on the crystal's structure and ground state.", "Its volume ends 9% smaller and its cell's b ends 8% shorter than in the measured structure from which it began. The calculation leaves out thermal and zero-point expansion."]}, "run_times": {"this_property": ["HSE06 single point with band energies (56 atoms, 24 k-points, bands at 4 k-points): 32 s on 32 vCPUs (Intel Xeon).", "r²SCAN single point, 2 runs (56 atoms): 12 s (24 k-points) and 28 s (84 k-points) on 16 vCPUs (Intel Xeon).", "r²SCAN single point with band energies, 2 runs (56 atoms, 24 k-points): 19 s (bands at 31 k-points) and 46 s (bands at 93 k-points) on 16 vCPUs (Intel Xeon).", "r²SCAN+SOC single point with band energies (56 atoms, 24 k-points, with a search for the band edges over many further k-points): 28 s on 16 vCPUs (Intel Xeon).", "Together these used 53 vCPU-minutes.", "Of these, the runs added for a study of the band edges with spin–orbit coupling (methods run: r²SCAN, r²SCAN+SOC) used 35 vCPU-minutes.", "A calculation may also rest on runs that weren't added for it."]}}